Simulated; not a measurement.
{"formula": "La6Ir3Se", "space_group": "P2_1/m", "property": "electric field gradients and quadrupole couplings", "method": {"name": "r²SCAN", "program": "dft", "known_error": "These runs use's own PAW data, which differ from the ground state's."}, "notes": ["The gradients are for atoms at rest. Vzz is the tensor's principal value of largest size. A coupling is the size of eQVzz/h, for the isotope's tabulated quadrupole moment Q (Stone, IAEA, INDC(NDS)-0833, 2021). A site's number counts its element's sites in the structure's order.", "Spin–orbit coupling is left out, which can move the gradients at and beside Ir. In our tests it moved some heavy elements' by next to nothing, and Bi's in Bi₂Se₃ by over half."], "caution": "Some of these results are doubtful; see the notes after them.", "structure": {"cell": {"a": 12.136, "b": 4.227, "c": 12.383, "beta": 109.35}, "sites": [["La", "2e", 0.0465, 0.25, 0.3936], ["La", "2e", 0.0927, 0.25, 0.9263], ["La", "2e", 0.2644, 0.25, 0.711], ["La", "2e", 0.4425, 0.25, 0.1287], ["La", "2e", 0.5929, 0.25, 0.4509], ["La", "2e", 0.7722, 0.25, 0.7516], ["Ir", "2e", 0.0776, 0.25, 0.1582], ["Ir", "2e", 0.506, 0.25, 0.7015], ["Ir", "2e", 0.8291, 0.25, 0.4595], ["Se", "2e", 0.6796, 0.25, 0.0712]], "relaxed_in": "r²SCAN", "starting_structure": "a calculated one from the Alexandria database"}, "values": {"sites": {"La1": {"Vzz_1e21_V_per_m2": 5.24, "asymmetry": 0.84, "isotope": "139La", "quadrupole_coupling_size_MHz": 26.1, "highest_NQR_line_MHz": 5.16}, "La2": {"Vzz_1e21_V_per_m2": 3.94, "asymmetry": 0.47, "isotope": "139La", "quadrupole_coupling_size_MHz": 19.6, "highest_NQR_line_MHz": 4.11}, "La3": {"Vzz_1e21_V_per_m2": 9.67, "asymmetry": 0.15, "isotope": "139La", "quadrupole_coupling_size_MHz": 48.2, "highest_NQR_line_MHz": 10.3}, "La4": {"Vzz_1e21_V_per_m2": 8.58, "asymmetry": 0.06, "isotope": "139La", "quadrupole_coupling_size_MHz": 42.7, "highest_NQR_line_MHz": 9.16}, "La5": {"Vzz_1e21_V_per_m2": -1.2, "asymmetry": 0.26, "isotope": "139La", "quadrupole_coupling_size_MHz": 5.97, "highest_NQR_line_MHz": 1.27}, "La6": {"Vzz_1e21_V_per_m2": 6.28, "asymmetry": 0.9, "isotope": "139La", "quadrupole_coupling_size_MHz": 31.3, "highest_NQR_line_MHz": 6.13}, "Ir1": {"Vzz_1e21_V_per_m2": -26.4, "asymmetry": 0.71, "Vzz_axis": "at 84° to its shortest bond (to La)", "isotope": "191Ir", "quadrupole_coupling_size_MHz": 520, "highest_NQR_line_MHz": 281}, "Ir2": {"Vzz_1e21_V_per_m2": -24.7, "asymmetry": 0.78, "Vzz_axis": "at 85° to its shortest bond (to La)", "isotope": "191Ir", "quadrupole_coupling_size_MHz": 487, "highest_NQR_line_MHz": 267}, "Ir3": {"Vzz_1e21_V_per_m2": -20.4, "asymmetry": 0.17, "Vzz_axis": "at 65° to its shortest bond (to La)", "isotope": "191Ir", "quadrupole_coupling_size_MHz": 402, "highest_NQR_line_MHz": 202}, "Se": {"Vzz_1e21_V_per_m2": 2.52, "asymmetry": 0.92}}}, "ground_state": {"method": "r²SCAN", "program": "dft", "energy_above_hull_meV_per_atom": 19, "magnetic_order": "none"}, "notes_on_the_results": {"notes": ["By Löwdin's projections in the DFT code, Ir1's d orbitals hold 8.09 electrons, and dxy + dx²−y² − (dxz + dyz)/2 − dz² is −0.01, with z along the axis of Vzz; Ir2's d orbitals hold 8.08 electrons, and dxy + dx²−y² − (dxz + dyz)/2 − dz² is −0.01, with z along the axis of Vzz; Ir3's d orbitals hold 8.14 electrons, and dxy + dx²−y² − (dxz + dyz)/2 − dz² is −0.02, with z along the axis of Vzz. These counts move charge from anions to cations, so they compare only between sites with like neighbours, and to about 0.03 electron. A positive imbalance makes Vzz more positive, but uneven p orbitals, which aren't counted, often outweigh it.", "The gradient at Ir1, Ir2 and Ir3 is less sure than the known error says.", "At La1, La2, La3, La4, La5, La6 and Se, a coarser mesh of k-points may change the gradient by up to a quarter, or by 0.04 × 10²¹ V/m² where it is small.", "Where the asymmetry is near 1, Vzz's sign and axis say little."]}, "run_times": {"this_property": ["r²SCAN single point with electric field gradients (20 atoms, 360 k-points): 3.2 min on 16 vCPUs (Intel Xeon).", "r²SCAN single point with electric field gradients on a coarser k-mesh as a check (20 atoms, 144 k-points): 65 s on 4 vCPUs (AMD EPYC).", "r²SCAN single point (20 atoms, 144 k-points): 2.1 min on 16 vCPUs (Intel Xeon).", "Together these used 90 vCPU-minutes."]}}